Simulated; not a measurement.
{"formula": "CsRbCl2F2", "space_group": "I4mm", "property": "band gap", "method": {"name": "HSE06, without phonons or spin–orbit coupling, but for the values that name the coupling", "program": "dft"}, "notes": ["Coordinates of k are in the reciprocal axes of the conventional cell."], "values": {"band_gap_eV": 4.66, "gap_type": "indirect", "valence_top_at": "zone-boundary point k = (0.5, 0, 0.5)", "conduction_bottom_at": "zone-boundary point k = (0, 0, 1)", "least_direct_gap_eV": 4.71, "least_direct_gap_at": "zone-boundary point k = (0, 0, 1)", "band_gap_with_spin_orbit_eV": 4.62}, "structure": {"cell": {"a": 4.124, "c": 18.983}, "sites": [["Cs", "2a", 0, 0, 0], ["Rb", "2a", 0, 0, 0.333], ["Cl", "2a", 0, 0, 0.6133], ["Cl", "2a", 0, 0, 0.7239], ["F", "2a", 0, 0, 0.4758], ["F", "2a", 0, 0, 0.8436]], "relaxed_in": "r²SCAN", "starting_structure": "a calculated one from the Open Quantum Materials Database"}, "ground_state": {"method": "r²SCAN", "program": "dft", "energy_above_hull_meV_per_atom": 8, "band_gap_eV": 3.44, "magnetic_order": "none"}, "notes_on_the_results": {"notes": ["The gap with spin–orbit coupling is HSE06's, less the 0.04 eV that the coupling takes from the gap in r²SCAN on this structure."], "on_the_method": {"known_error": "In our tests on ten ionic halides to which it gave 4 to 6 eV, HSE06 was 1.1 to 2.6 eV narrower than the measured band gap."}}, "run_times": {"this_property": ["HSE06 single point with band energies (6 atoms, 49 k-points, bands at 4 k-points): 5 s on 16 vCPUs (AMD EPYC).", "r²SCAN+SOC single point with band energies (6 atoms, 64 k-points, with a search for the band edges over many further k-points): 13 s on 16 vCPUs (Intel Xeon).", "Together these used 4.8 vCPU-minutes.", "Of these, the runs added for a study of the band edges with spin–orbit coupling (methods run: r²SCAN+SOC) used 3.5 vCPU-minutes.", "A calculation may also rest on runs that weren't added for it."]}}